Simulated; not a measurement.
{"formula": "BeCdGe2As4", "space_group": "I-4", "property": "lattice thermal conductivity", "of": {"temperature_K": 600}, "method": {"name": "the phonons' Boltzmann equation with three-phonon, four-phonon and isotope scattering, and wave-like tunnelling between branches, on forces from r²SCAN", "program": "The DFT code, phono3py 4.13 and FourPhonon 1.3, with our own scripts for the force constants", "known_error": "In our test of r²SCAN near 300 K on 44 crystals that are bonded in three dimensions, it lay typically 13% above single crystals' measured values and 50% above polycrystals', and one in ten was off by a factor of 2."}, "notes": ["Be and Cd are ordered here on sites with like surroundings, over which a real sample may mix them at random. The conductivity is the ordered model's. Scattering by disorder is left out, so the disordered alloy's may be several times lower, above all where it mixes unlike masses.", "The conductivity is a mean over directions, for the perfect lattice as it is at 0 K, whether or not that survives to this temperature.", "The force constants were fitted to the forces in 178 randomly displaced supercells, with Born charges found by perturbation theory with r²SCAN.", "The strongest bonds set the cubic forces' share, which says little of a loosely held atom.", "The carriers' medians are weighted by the heat that each mode carries, and that of the free path needn't be the product of the other two. These medians follow whichever modes still carry the heat, so more scattering can raise them.", "Branches are counted from the lowest at each wavevector.", "The phonons' mesh has 1,210 wavevectors, and a listed mode's share of the heat is that of all its equivalent wavevectors together. The modes nearest Γ also stand for the longer waves that the mesh misses, so their shares, and those of the lowest frequencies, depend on the mesh. The four-phonon rates are sampled at random, so the lifetime and share of a mode that is scattered mostly that way can be far off.", "Tunnelling between branches is in the conductivity, and is left out of the shares of the heat and of the medians.", "The grains' walls are taken to scatter every phonon. The values by axis within one grain have the bulk crystal's tunnelling.", "An element's sites are numbered in the order in which the structure lists them.", "Wavevectors q are in the reciprocal axes of the conventional cell."], "structure": {"cell": {"a": 5.66, "c": 11.203}, "sites": [["Be", "2a", 0, 0, 0], ["Cd", "2c", 0, 0.5, 0.25], ["Ge", "2b", 0, 0, 0.5], ["Ge", "2d", 0, 0.5, 0.75], ["As", "8g", 0.2254, 0.2497, 0.8849]], "relaxed_in": "r²SCAN", "starting_structure": "a calculated one from the Open Quantum Materials Database"}, "values": {"conductivity_W_per_m_K": 6.4, "conductivity_by_axis_W_per_m_K": {"a": 6.8, "b": 6.8, "c": 5.5}, "isotopically_pure_conductivity_W_per_m_K": 6.4, "conductivity_in_100_nm_grains_W_per_m_K": 3.2, "conductivity_by_axis_within_one_100_nm_grain_W_per_m_K": {"a": 3.5, "b": 3.5, "c": 2.6}, "frequency_below_which_heat_is_carried_in_100_nm_grains_cm-1": {"50%": 55, "90%": 130}, "percent_of_heat_by_the_lowest_three_branches_in_100_nm_grains": 65, "lattice_thermal_diffusivity_mm2_per_s": 3.5, "isochoric_heat_capacity_MJ_per_m3_K": 1.8, "heat_carriers": {"median_free_path_nm": 130, "median_speed_km_per_s": 2.3, "median_lifetime_ps": 49, "percent_of_heat_capacity_that_carries_half_the_heat": 0.61}, "frequency_below_which_heat_is_carried_cm-1": {"50%": 39, "90%": 101}, "percent_of_heat_by_frequency_cm-1": {"0 to 20": 11, "20 to 40": 39, "40 to 60": 27, "60 to 80": 7, "80 to 100": 6, "100 to 120": 5, "120 to 140": 1, "over 140": 4}, "percent_of_heat_by_branch": {"1": 31, "2": 25, "3": 26, "4": 2, "5": 3, "6": 3, "7 to 24": 11}, "modes_that_carry_the_most_heat": [{"branch": 3, "at": "q = (1/11, 0, 0)", "equivalent_wavevectors": 4, "frequency_cm-1": 24, "speed_km_per_s": 4.4, "lifetime_ps": 130, "percent_of_heat": 5.4}, {"branch": 3, "at": "q = (1/11, 0, 1/5)", "equivalent_wavevectors": 8, "frequency_cm-1": 39, "speed_km_per_s": 4.5, "lifetime_ps": 54, "percent_of_heat": 4.4}, {"branch": 1, "at": "q = (1/11, 0, 1/5)", "equivalent_wavevectors": 8, "frequency_cm-1": 19, "speed_km_per_s": 2.2, "lifetime_ps": 180, "percent_of_heat": 3.6}, {"branch": 3, "at": "q = (0, 0, 1/5)", "equivalent_wavevectors": 2, "frequency_cm-1": 27, "speed_km_per_s": 4.4, "lifetime_ps": 120, "percent_of_heat": 2.8}, {"branch": 1, "at": "q = (1/11, 0, 0)", "equivalent_wavevectors": 4, "frequency_cm-1": 16, "speed_km_per_s": 2.9, "lifetime_ps": 160, "percent_of_heat": 2.8}, {"branch": 3, "at": "q = (1/11, 1/11, 0)", "equivalent_wavevectors": 4, "frequency_cm-1": 36, "speed_km_per_s": 4.5, "lifetime_ps": 72, "percent_of_heat": 2.8}, {"branch": 2, "at": "q = (1/11, 0, 1/5)", "equivalent_wavevectors": 8, "frequency_cm-1": 25, "speed_km_per_s": 2.9, "lifetime_ps": 65, "percent_of_heat": 2.2}, {"branch": 3, "at": "q = (1/11, 1/11, 1/5)", "equivalent_wavevectors": 8, "frequency_cm-1": 48, "speed_km_per_s": 4.5, "lifetime_ps": 30, "percent_of_heat": 2.1}], "heat_capacity_weighted_anharmonic_linewidth_percent_of_frequency": 1.7, "cubic_forces_at_classical_thermal_displacements_percent_of_harmonic": 23, "four_phonon_percent_of_heat_carrying_phonons_scattering": 18, "tunnelling_percent_of_conductivity": 1}, "ground_state": {"method": "r²SCAN", "program": "dft", "energy_above_hull_meV_per_atom": 39, "magnetic_order": "none"}, "notes_on_the_results": {"notes": ["The conductivity would be 24% higher without four-phonon scattering, and 1% lower in the relaxation-time approximation.", "Our own correction for the longest sound waves, which phono3py's mesh samples poorly, gives 13% of the conductivity.", "By the fitted force constants, the lowest optical mode at Γ is 70 cm⁻¹, moving the atoms mostly perpendicular to c, with 44% of its kinetic energy on As, 38% on Cd and 16% on Ge (15% on Ge1); and the lowest mode of the waves that double the cell, at q = (1/2, 1/2, 0), is 49 cm⁻¹, moving the atoms mostly perpendicular to c, with 51% of its kinetic energy on Cd, 37% on As and 13% on Ge (13% on Ge2).", "A separate calculation of its harmonic spectrum, by frozen waves, found no imaginary mode at its own wavevectors.", "The remaining notes are on the crystal's structure and ground state.", "At its size, the gap in r²SCAN is typically 20 to 40% too narrow, by our tests, and can be under half the real one."]}, "run_times": {"this_property": ["Drawing of randomly displaced supercells: 1 s on 4 vCPUs (AMD EPYC).", "r²SCAN single point, 66 runs: from 10 s (40 atoms, 2×2×2 k-mesh) to 26 s (40 atoms, 12 k-points) on 16 vCPUs, summing to 16 min.", "r²SCAN single point, 116 runs: from 15 s (24 atoms, 12 k-points) to 36 s (32 atoms, 12 k-points) on 4 vCPUs (AMD EPYC), summing to 49 min.", "r²SCAN DFPT permittivity and Born charges with their ground state (8 atoms, 200 k-points, further k-points of its own for the field's response): 1.9 min on 16 vCPUs (AMD EPYC).", "phono3py and FourPhonon, phonon Boltzmann transport with three-phonon scattering and randomly sampled four-phonon processes, after a fit of force constants to given forces (8 atoms, 1,210 three-phonon q-points): 2.5 min on 16 vCPUs (AMD EPYC).", "Together these used 8.6 vCPU-hours."]}}